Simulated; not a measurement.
{"formula": "Ge7Si25", "space_group": "P1", "property": "point defect", "of": {"defect": "Ga on Ge's site", "site": ["Ge", "1a", 0.9951, 0.9949, 0.2534]}, "method": {"name": "HSE06 supercell at one k-point, with the atoms held where r²SCAN left them after a search in PBEsol, and corrected for its size", "program": "VASP 6.6.1, with our DFT code for the band gap and the permittivities, and pydefect 0.10.1 for the correction", "known_error": "Only two deep acceptors' levels were checked, which were 0.06 and 0.13 eV deeper than measured."}, "notes": ["Only the nearest neighbours are listed, so longer bonds may be left out.", "A shallow level's depth isn't the hybrid's own, since the model takes its mass and permittivity from the study in r²SCAN."], "caution": "Some of these results are doubtful; see the notes after them.", "structure": {"cell": {"a": 6.721, "b": 6.722, "c": 15.523, "alpha": 90, "beta": 90, "gamma": 70.53}, "sites": [["Ge", "1a", 0, 0, 0], ["Ge", "1a", 0.0003, 0.5004, 0.1248], ["Ge", "1a", 0.3725, 0.873, 0.7513], ["Ge", "1a", 0.3789, 0.8723, 0.2521], ["Ge", "1a", 0.8712, 0.3775, 0.2544], ["Ge", "1a", 0.8729, 0.3722, 0.751], ["Ge", "1a", 0.9951, 0.9949, 0.2534], ["Si", "1a", -0.0001, 0.4999, 0.3804], ["Si", "1a", -0.0005, 0.4994, 0.625], ["Si", "1a", -0.0003, 0.4998, 0.8767], ["Si", "1a", 0.3733, 0.3736, 0.3782], ["Si", "1a", 0.373, 0.3732, 0.6259], ["Si", "1a", 0.3732, 0.3735, 0.8771], ["Si", "1a", 0.3729, 0.8734, 0.5022], ["Si", "1a", 0.3786, 0.8727, 0.0012], ["Si", "1a", 0.3792, 0.3729, 0.1258], ["Si", "1a", 0.4953, 0.4953, 0.2525], ["Si", "1a", 0.4949, 0.4948, 0.7514], ["Si", "1a", 0.5003, 0.0002, 0.1249], ["Si", "1a", 0.4998, -0.0002, 0.3795], ["Si", "1a", 0.4995, -0.0004, 0.625], ["Si", "1a", 0.4999, -0.0003, 0.8775], ["Si", "1a", 0.5, 0.4998, 0.0009], ["Si", "1a", 0.4995, 0.4995, 0.5021], ["Si", "1a", 0.8705, 0.8768, 0.1257], ["Si", "1a", 0.8716, 0.3773, 0.9991], ["Si", "1a", 0.8722, 0.8719, 0.3808], ["Si", "1a", 0.8722, 0.8718, 0.8747], ["Si", "1a", 0.8733, 0.3726, 0.5026], ["Si", "1a", 0.8728, 0.8726, 0.6259], ["Si", "1a", 0.9948, 0.9947, 0.7506], ["Si", "1a", 0.9995, 0.9994, 0.503]], "relaxed_in": "r²SCAN", "starting_structure": "a calculated one from the Open Quantum Materials Database"}, "values": {"host_band_gap_eV": 1.06, "stable_charges": [0, -1], "transition_levels": [{"charges": "0/-1", "above_valence_band_eV": 0.03, "below_conduction_band_eV": 1.03, "kind": "shallow acceptor"}]}, "ground_state": {"method": "r²SCAN", "program": "our DFT code", "energy_above_hull_meV_per_atom": 6, "magnetic_order": "none"}, "notes_on_the_results": {"notes": ["Charges from +1 to −1 were calculated, in a supercell of 96 atoms whose images lie 11.0 Å apart. There, at one mean-value k-point, away from Γ, VASP relaxed eight defect structures with PBEsol, and then, with r²SCAN, the best at each charge that the defect held. A relaxation stops, often at its first step in the second functional, once it is predicted to gain under 4 meV more in the first or 8 meV in the second, and that gain is counted. One that runs out of steps may have up to 50 meV left. The size correction (after Kumagai and Oba) uses a static permittivity of 12.3. Of three sites it is on the one that is lowest at a charge of −1, by 0.02 and 0.07 eV in PBEsol. Its other charges were started only there, and on another site its levels may differ. Of the seven sites that Ge has, only three were calculated.", "VASP then ran HSE06 on two of the defect's structures and on the perfect cell, with the atoms held. Those are the states that were stable in r²SCAN or might become so, and the hybrid hasn't tested any other charge. The valence-band top is the perfect cell's highest level, moved by r²SCAN's step from its k-point to the true top, and the gap of 1.1 eV is HSE06's by our DFT code.", "As the Fermi level rises through the gap, the defect's charge goes from 0 to −1. (0/−1) is shallow: no deeper state of its hole was found, and a hydrogen-like model with a calculated band mass of 0.32 free-electron masses binds it by roughly 0.029 eV. No positive state was found to be stable in the gap.", "Counting from the valence-band top, the study from r²SCAN's energies, in the same gap, has (0/−1) shallow, about 0.029 eV from the valence-band top by a hydrogen-like model.", "At a charge of −1, it has 2 Si at 2.38 Å and 2 Ge at 2.41 Å, where Ge had 2 Si at 2.39 Å and 2 Ge at 2.43 Å.", "In HSE06 some of the charge is in a band at a charge of 0, so that state is left out.", "These further numbers aren't settled. A state at a charge of 0 isn't counted, since some of the charge is in a band. If it is counted, then by HSE06's own states, at 0 and −1, (0/−1) lies 0.15 eV above the valence-band top. The energy of so spread a hole depends on the cell. At its one k-point, the perfect crystal's highest filled level lies 0.14 eV below the valence-band top, and the hole gains up to 0.07 eV by exchange with itself.", "The remaining notes are on the crystal's structure and ground state.", "At its size, the gap in r²SCAN is typically 20 to 40% too narrow, by our tests, and can be under half the real one."]}, "run_times": {"this_property": ["Our DFT code, r²SCAN single point (32 atoms, 18 k-points): 12 s on 16 vCPUs (AMD EPYC).", "Our DFT code, HSE06 single point with band energies (32 atoms, 18 k-points, bands at 4 k-points): 5.1 min on 32 vCPUs (AMD EPYC).", "Our DFT code, r²SCAN single point with band energies (32 atoms, 40 k-points, bands at 4 k-points): 24 s on 16 vCPUs (AMD EPYC).", "Our DFT code, r²SCAN DFPT Γ-point phonons, permittivity and Born charges with their ground state (32 atoms, 32 k-points, 147-point k-mesh for the density and further k-points of its own for the field's response): 22 min on 16 vCPUs (AMD EPYC).", "pydefect, finite-size charge corrections, 8 runs: 1 to 4 s each on 4 vCPUs (AMD EPYC), summing to 22 s.", "Its runs, timed or not, include those on the perfect crystal, and the semilocal search for the defect's structures."]}}